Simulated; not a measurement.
{"formula": "SiAsS", "space_group": "P-1", "property": "dielectric response", "method": {"name": "r²SCAN perturbation theory for the field, and r²SCAN+rVV10 finite displacements for the vibrations, at 0 K", "program": "dft", "known_error": "In our tests against measurements, in r²SCAN, electronic permittivities of main-group and closed-shell compounds were typically 4% too high (65 crystals), and static ones under 20 were 4% off (85, mostly measured at room temperature)."}, "notes": ["In our tests on crystals that have gaps under 1.5 eV and no Pb or Bi, the electronic permittivity was up to 40% off.", "The indices and the reflectance, at normal incidence, hold well below the gap and above the vibrations, and the polarisability is by Clausius and Mossotti's relation. A single permittivity is a mean over directions, and the single index and the reflectance follow from the mean electronic permittivity. The principal indices are listed lowest first, and the birefringence is their spread.", "Tensors have x along a and y in the plane of a and b, and a Born tensor is that of the atom at its site's listed position, with a row for each direction of the field.", "The listed frequencies are harmonic, at Γ and transverse, with each degenerate set given once. Stability away from Γ wasn't calculated.", "The remaining notes are on the crystal's structure and ground state.", "The gap in r²SCAN+rVV10 is typically 20 to 30% too narrow, by our tests."], "values": {"static_permittivity": 8.13, "electronic_permittivity": 6.69, "ionic_permittivity": 1.44, "refractive_index": 2.59, "principal_refractive_indices": [2.19, 2.737, 2.792], "birefringence": 0.602, "reflectance_below_the_gap": 0.196, "electronic_polarisability_Å3_per_formula_unit": 10.9, "static_permittivity_tensor": [[8.85, -0.09, 0.41], [-0.09, 10.5, 0.05], [0.41, 0.05, 5.05]], "electronic_permittivity_tensor": [[7.74, -0.09, 0.31], [-0.09, 7.51, 0.07], [0.31, 0.07, 4.83]], "born_charges_e": [{"site": "Si", "mean": 2.25, "tensor": [[2.2, -0.02, -0.24], [0, 3.8, -0.01], [0.48, -0.01, 0.76]]}, {"site": "As", "mean": -0.6, "tensor": [[-1.08, 0, 0.62], [0, -0.91, -0.02], [-0.03, -0.04, 0.19]]}, {"site": "S", "mean": -1.65, "tensor": [[-1.12, 0.02, -0.38], [-0.01, -2.89, 0.03], [-0.44, 0.04, -0.95]]}], "infrared_active_frequencies_cm-1": [149, 155, 238, 404, 431, 538], "permittivity_that_each_adds": [0.07, 0.02, 0.0, 0.26, 0.99, 0.09], "other_optical_frequencies_cm-1": [115, 138, 189, 209, 242, 342, 350, 430, 541], "highest_polar_longitudinal_frequency_cm-1": 550}, "structure": {"cell": {"a": 4.395, "b": 5.847, "c": 6.075, "alpha": 66.33, "beta": 78.28, "gamma": 89.91}, "sites": [["Si", "2i", 0.0006, 0.2602, 0.4987], ["As", "2i", 0.4016, 0.0789, 0.3075], ["S", "2i", 0.1311, 0.3933, 0.7529]], "relaxed_in": "r²SCAN+rVV10", "starting_structure": "a calculated one from the Alexandria database"}, "ground_state": {"method": "r²SCAN+rVV10", "program": "dft", "energy_above_hull_meV_per_atom": 67, "magnetic_order": "none"}, "notes_on_the_results": {"notes": ["Light that passes straight through the layers has indices of 2.734 and 2.784, which differ by 0.051.", "For a field straight across the layers the static permittivity is 5.05. Of the 1.44 that the ions add to the mean permittivity, 0.99 comes from the vibration at 431 cm⁻¹ (kinetic energy 65% Si and 33% S) and 0.26 from that at 404 cm⁻¹ (78% Si and 19% As). The polar vibrations' mean frequency, weighted by what each adds and taken over inverse squares, is 356 cm⁻¹.", "The lowest optical vibration's kinetic energy is 74% As and 20% Si, and the highest one's 72% Si and 27% S.", "The structure's symmetry forbids piezoelectricity."]}, "run_times": {"this_property": ["r²SCAN+rVV10 finite-difference Γ-point phonons with their ground state (6 atoms, 112 k-points): 35 s on 16 vCPUs (AMD EPYC).", "r²SCAN DFPT permittivity and Born charges with their ground state (6 atoms, 112 k-points, further k-points of its own for the field's response): 28 s on 16 vCPUs (AMD EPYC).", "Together these used 17 vCPU-minutes."]}}